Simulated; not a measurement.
{"formula": "Ba3SiO5", "space_group": "I4/mcm", "property": "point defect", "of": {"defect": "interstitial O"}, "method": {"name": "r²SCAN supercell at one k-point, searched from several starting structures in PBEsol, corrected for its size, and set against HSE06's band edges", "program": "VASP 6.6.1, with our DFT code for the band edges and the permittivity, and pydefect 0.10.1 for the correction", "known_error": "This sort of defect wasn't checked systematically, but donors' levels deeper than 0.1 eV were 0.4 eV from measured ones on average, and anion vacancies' 0.6 eV; formation energies were 0.5 eV off for Schottky and Frenkel pairs, nearly all in halides, and a like calculation of neutral oxygen vacancies was 0.8 eV off."}, "notes": ["Charges from 0 to −2 were calculated, in a supercell of 72 atoms whose images lie 10.3 Å apart. There, at one mean-value k-point, away from Γ, VASP relaxed nine defect structures with PBEsol, and then, with r²SCAN, the best at each charge that the defect held. A relaxation stops, often at its first step in the second functional, once it is predicted to gain under 4 meV more in the first or 8 meV in the second, and that gain is counted. One that runs out of steps may have up to 50 meV left. The size correction (after Kumagai and Oba) uses a static permittivity of 20 to 28 by axis.", "Only its likeliest places were calculated, so a lower one may have been missed. Only the nearest neighbours are listed, so longer bonds may be left out. HSE06 often makes so wide a gap too narrow, by a few tenths of an eV or, in the widest, by over 2 eV, so levels may lie further from one edge or both than is given, and one just inside the true gap may be missed. The edges' error also passes into the formation energies of charged states, and of those with a shallow or localised carrier.", "The remaining notes are on the crystal's structure and ground state.", "The gap in r²SCAN is typically 20 to 30% too narrow, by our tests."], "structure": {"cell": {"a": 7.299, "c": 11.273}, "sites": [["Ba", "4a", 0, 0, 0.25], ["Ba", "8h", 0.1824, 0.6824, 0], ["Si", "4b", 0, 0.5, 0.25], ["O", "4c", 0, 0, 0], ["O", "16l", 0.1272, 0.6272, 0.3373]], "relaxed_in": "r²SCAN", "starting_structure": "a measured one from the Crystallography Open Database"}, "values": {"host_band_gap_eV": 5.01, "stable_charges": [0, -2], "further_charges_may_be_stable": true, "transition_levels": [{"charges": "0/-2", "above_valence_band_eV": 2.69, "below_conduction_band_eV": 2.33}], "formation_energy_with_fermi_level_at_valence_band_top_eV": {"0": 1.22, "-1": 4.61, "-2": 6.59}, "formation_energy_with_fermi_level_in_mid_gap_eV": 1.22, "growth_for_these_energies": {"favours_the_defect": "most", "chemical_potentials_from_elements_at_0_K_eV": {"O": -1.1}, "in_equilibrium_with": ["O₂ gas at 1000 K and 1 bar"]}, "opposite_growth": {"chemical_potentials_from_elements_at_0_K_eV": {"O": -5.35}, "in_equilibrium_with": ["solid Ba₃SiO from the Materials Project"], "adds_to_formation_energy_eV": 4.25}}, "ground_state": {"method": "r²SCAN", "program": "our DFT code", "energy_above_hull_meV_per_atom": 0, "magnetic_order": "none"}, "notes_on_the_results": {"notes": ["Aligned by the mean electrostatic potential, HSE06's valence-band top lies 0.76 eV below r²SCAN's, and its conduction-band bottom 0.37 eV above r²SCAN's, whose gap is 3.89 eV with the supercell's settings. Unless it is said below, a deep level stays put while those edges move, so its depth changes by that edge's shift.", "The level (0/−2) takes more than one electron at once (negative U), and there the charge −1 lies 0.70 eV higher.", "At a charge of −2, it has 1 Si at 1.73 Å and 3 Ba at 2.36 to 2.56 Å. At a charge of 0, it has 1 O at 1.44 Å, and one O atom has moved 0.7 Å away from it.", "From its element at 0 K, whatever else that would form, it costs 1.10 eV less.", "No run was made at a positive charge, since the search stops where PBEsol shows no level of the defect's own for more holes, so such a state isn't ruled out.", "O₂ is taken as no richer than at 1000 K and 1 bar, and all else is at 0 K. With the Fermi level less than 1.72 eV below the conduction-band bottom its energy is below zero, so it would form until it had pushed the Fermi level back."]}, "run_times": {"this_property": ["Our DFT code, r²SCAN single point (18 atoms, 32 k-points): 8 s on 4 vCPUs (AMD EPYC).", "Our DFT code, HSE06 single point with band energies (18 atoms, 16 k-points, bands at 1 k-point): 31 s on 16 vCPUs (AMD EPYC).", "Our DFT code, r²SCAN single point with band energies (18 atoms, 75 k-points, bands at 4 k-points): 6 s on 4 vCPUs (AMD EPYC).", "Our DFT code, r²SCAN DFPT Γ-point phonons, permittivity and Born charges with their ground state (18 atoms, 32 k-points, 32-point k-mesh for the density and further k-points of its own for the field's response): 26 s on 16 vCPUs (AMD EPYC).", "pydefect, finite-size charge corrections, 6 runs: 2 s each on 4 vCPUs (Intel Xeon), summing to 12 s.", "Its runs, timed or not, include those on the perfect crystal, and any on an element, but not those behind its hull of competing phases."]}}